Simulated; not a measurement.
{"formula": "NaAsF6", "space_group": "Fm-3m", "property": "band gap under pressure", "method": {"name": "r²SCAN, from cells of slightly less and more volume with the shape and atoms relaxed, at 0 K", "program": "dft", "known_error": "In our tests of r²SCAN on nine mostly stiff crystals without moments, the gap's dE/d ln V was on average 1.0 eV from the measured one and its dE/dP 7 meV per GPa, though a soft crystal's error per GPa can be many times that."}, "notes": ["The remaining notes are on the crystal's structure and ground state.", "A real form can lie above another if it is made at high pressure or temperature. DFT can also misrank two forms, as r²SCAN puts rutile above anatase, and hcp Co above bcc.", "The gap of a halide in r²SCAN is typically 25 to 35% too narrow, by our tests."], "caution": "The crystal's structure or ground state is in some doubt; see the notes after the results.", "values": {"gap_slope_with_pressure_meV_per_GPa": 70.6, "gap_slope_with_log_volume_eV": -1.81, "least_direct_gap_slope_with_log_volume_eV": -1.81, "hydrostatic_bulk_modulus_GPa": 25.6}, "structure": {"cell": {"a": 8.009}, "sites": [["Na", "4a", 0, 0, 0], ["As", "4b", 0.5, 0.5, 0.5], ["F", "24e", 0.2833, 0, 0]], "relaxed_in": "r²SCAN", "starting_structure": "a calculated one from the Materials Project"}, "ground_state": {"method": "r²SCAN", "program": "dft", "energy_above_hull_meV_per_atom": 10, "band_gap_eV": 6.55, "magnetic_order": "none"}, "notes_on_the_results": {"notes": ["With 2% less and more volume (steps of 0.02 in ln V), and the shape and atoms relaxed, the pressure changes by +0.55 and −0.47 GPa, which is a bulk modulus of 25.6 GPa.", "The r²SCAN gap changes by +39 meV when squeezed and by −33 meV when stretched, so dE/d ln V is −1.81 eV and dE/dP is 70.6 meV per GPa.", "The gap stays direct, so the least direct gap has nearly the same slope.", "The remaining notes are on the crystal's structure and ground state.", "The crystal lies 10 meV per atom above another structure of this formula, one from the Materials Project in space group R-3."]}, "run_times": {"this_property": ["r²SCAN relaxation in a fixed cell, 3 runs (8 atoms, 7×7×7 k-mesh): from 9 s (3 steps) to 11 s (1 step) on 4 vCPUs, summing to 30 s.", "r²SCAN single point with band energies, 3 runs (8 atoms, 4×4×4 k-mesh, bands at 22 k-points): 5 to 6 s each on 4 vCPUs (AMD EPYC), summing to 16 s.", "Together these used 3.1 vCPU-minutes."]}}